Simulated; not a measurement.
{"material": "amorphous SiO₂/largely crystalline HfO₂ with an oxide layer of 50% La and 50% Pr", "family": "dipole layers between amorphous silica and largely crystalline hafnia", "design": {"dopant": "Pr", "codopant": "La", "share": 50}, "added_cations_1e14_per_cm2": {"La": 3.63, "Pr": 3.63}, "method": "Learned potentials made this structure. NEP89 quenched the two films, and PET-MAD relaxed them, and then, with every mass set to 25 u, melted the middle of the stack at 5000 K, held it at 3200 K for 4.5 ps, cooled it to 1400 K in 9 ps and then to 100 K, and relaxed it. r²SCAN in our DFT code at 500 eV (PAW, Γ point, dipole correction) then relaxed it for up to 12 steps, towards 0.12 eV/Å. Atoms tagged 0 stayed where the potentials put them, and those tagged 2 moved as one body. The undoped stacks' and crystalline oxides' values were calculated beforehand in our DFT code, with the same PAW files. A threshold shift is the vacuum step of a blank, which is the same stack with a layer of HfO₂, less this stack's. The learned potential is poor for open 4f shells, so it melted La in place of Pr, and only the DFT relaxation tells the two apart. There Pr is trivalent, with its 4f electrons held in the core, so their levels are left out of the gap.", "check_against_measurements": "This method missed its check: for six elements, differences between mean shifts were 0.32 V off, where 0.25 was allowed and predicting no change gives 0.44. That supports a large change's direction, and not its size. The other quantities are unchecked. No measured shift was compared for Pr.", "limits": "There is no silicon channel, gate metal or fixed charge, and the layer was put at the interface by hand. The potentials have no explicit long-range electrostatics. PET-MAD's energies favour large dipoles more than r²SCAN's do, so it probably exaggerates differences between layers. The slab's free faces can set its gap. The melt's height is fixed by an assumed volume for each oxide, which the added thickness mostly repeats.", "note": "This is one small glass. Its step scatters from glass to glass by 0.6 to 1.2 V, depending on the layer, so only the mean of many is a prediction. A state's shares are as our DFT code divides it among the atoms, and another division would give other shares.", "caution": "Some of these results are doubtful; see the notes after them.", "zero_of_the_shifts": "The blank only adds HfO₂ to HfO₂, which should shift nothing, yet its vacuum step lies 0.26 ± 0.05 V from that of the stack with no layer, for an unknown cause. So the zero of these shifts is unsure by about that much, and those from the blank were mostly more negative than the measured ones.", "threshold_shift_of_all_cells_V": {"mean": -0.665, "standard_error": 0.074, "cells": 126, "mean_from_the_stack_with_no_layer": -0.4}, "r2SCAN": {"vacuum_step_hafnia_less_silica_eV": -0.117, "slab_gap_eV": 3.879, "highest_filled_state_shares": {"Si": 0.0, "O": 0.94, "Hf": 0.05, "La": 0.0, "Pr": 0.01}, "lowest_empty_state_shares": {"Si": 0.07, "O": 0.57, "Hf": 0.02, "La": 0.2, "Pr": 0.14}, "threshold_shift_V": -1.489, "largest_force_left_eV_per_angstrom": 0.096, "dopants": {"La": {"effective_coordination_number": 5.85, "oxygen_bond_angstrom": 2.458, "share_of_its_oxygens_on_Si": 0.65, "share_of_its_oxygens_on_Hf": 0.3}, "Pr": {"effective_coordination_number": 4.79, "oxygen_bond_angstrom": 2.388, "share_of_its_oxygens_on_Si": 0.53, "share_of_its_oxygens_on_Hf": 0.53}}, "Si_O_Si_bridges": 40, "oxygens_on_one_Si": 16, "O_O_bonds": 0}, "structure_from_the_learned_potentials": {"cell_angstrom": [10.5, 10.5, 30.0], "elements": "Si Si O O Si O O Si O Si Si Si O O O O Si Si O O O O Si O O O O O Si O Si O O O O O Si O Si O Si O O O O O O O O O Si O Si Si Si Si O Si O O O O O Si Si O O O O O O Si O Hf O Hf O O O O O O O O O Hf O Hf Hf O O O O O O Hf Hf O Hf Hf O O O O O O Hf Hf O Hf Hf Hf O O Hf O Hf O O Hf O Hf O O Hf Hf O Hf O O O O O O Hf O O O O Hf O Hf O O La O O La O O O Pr O Pr Pr O O O O Pr O La La O", "tags": "01100001000110100010110101011010010101101011100000010111000111101101010122212111112121121221121211112112222111212221222222221211222111221122111111111111111111111111", "positions_angstrom": [[4.136, 7.156, 6.52], [9.374, 9.4, 17.21], [7.843, 2.776, 11.438], [8.192, 3.64, 8.838], [0.783, 10.255, 6.172], [3.46, 0.611, 9.204], [5.888, 6.121, 8.738], [4.161, 6.442, 11.827], [10.328, 5.417, 8.116], [1.398, 2.364, 6.665], [1.23, 7.497, 6.091], [1.774, 10.349, 16.392], [9.166, 7.884, 16.704], [1.045, 3.868, 6.241], [2.811, 2.797, 10.402], [9.166, 0.664, 9.037], [3.33, 0.616, 7.596], [4.938, 7.411, 9.135], [4.833, 6.666, 13.251], [4.761, 0.127, 7.057], [5.836, 3.172, 13.231], [3.21, 3.742, 14.386], [5.347, 4.935, 7.716], [3.159, 0.656, 11.968], [4.253, 4.158, 8.625], [2.728, 9.069, 16.449], [7.31, 9.97, 7.272], [1.326, 6.19, 9.976], [9.056, 6.691, 11.093], [4.71, 5.647, 6.4], [8.708, 3.604, 10.353], [0.608, 2.029, 8.046], [0.932, 1.259, 5.536], [1.08, 0.741, 10.342], [3.703, 7.352, 8.078], [4.122, 4.992, 11.144], [5.804, 9.42, 7.341], [5.421, 2.79, 10.604], [1.83, 4.483, 13.943], [8.168, 1.87, 6.891], [10.488, 1.539, 9.446], [9.794, 10.191, 6.768], [8.058, 10.359, 17.094], [6.174, 0.824, 12.293], [10.428, 6.704, 12.051], [0.265, 6.257, 5.647], [1.03, 7.616, 7.72], [5.348, 8.243, 6.273], [2.071, 10.156, 7.19], [5.714, 8.797, 8.844], [7.937, 3.423, 7.264], [10.121, 2.825, 10.356], [8.584, 0.428, 7.515], [2.675, 1.159, 10.534], [4.144, 3.68, 10.176], [1.353, 6.06, 11.58], [6.418, 3.913, 7.088], [10.377, 4.962, 6.554], [2.784, 7.264, 5.663], [4.754, 7.493, 10.735], [1.57, 4.64, 12.302], [9.073, 2.356, 15.568], [0.462, 3.468, 17.02], [0.256, 6.779, 8.885], [6.34, 2.391, 11.903], [7.967, 7.387, 11.981], [2.973, 2.084, 6.967], [9.516, 7.43, 9.697], [0.846, 8.879, 5.32], [8.818, 5.125, 10.845], [8.918, 4.305, 6.309], [10.087, 3.648, 15.673], [3.502, 0.364, 24.616], [10.122, 7.362, 23.152], [5.988, 2.112, 22.852], [8.895, 5.818, 20.446], [5.986, 5.612, 22.859], [4.483, 3.703, 20.864], [6.934, 5.246, 19.615], [6.98, 2.47, 19.006], [2.212, 4.553, 18.65], [9.974, 0.432, 21.017], [0.737, 9.11, 22.86], [9.398, 5.44, 18.495], [0.735, 5.613, 22.865], [8.074, 5.985, 16.983], [4.398, 5.733, 19.139], [2.209, 2.113, 24.244], [5.85, 7.077, 19.359], [8.751, 3.861, 24.621], [8.712, 2.118, 22.656], [2.099, 0.763, 15.079], [1.856, 0.793, 17.684], [3.465, 2.119, 22.66], [4.67, 0.387, 21.062], [10.122, 3.862, 23.149], [8.327, 1.895, 20.454], [9.519, 5.153, 15.617], [7.614, 2.058, 17.052], [5.431, 3.947, 18.909], [5.987, 9.111, 22.857], [9.3, 3.772, 20.787], [4.192, 2.26, 18.715], [3.463, 9.11, 22.663], [3.5, 3.862, 24.618], [8.709, 5.611, 22.664], [2.208, 5.611, 24.249], [3.669, 9.069, 20.512], [7.484, 0.101, 20.432], [0.682, 0.673, 19.363], [2.208, 9.11, 24.247], [0.298, 3.924, 19.07], [8.751, 0.365, 24.611], [8.749, 7.362, 24.622], [7.457, 9.11, 24.245], [9.918, 7.455, 21.099], [10.125, 0.362, 23.143], [6.31, 3.861, 24.67], [3.46, 5.611, 22.662], [7.459, 2.113, 24.241], [3.5, 7.361, 24.617], [4.875, 0.363, 23.146], [6.312, 0.364, 24.67], [1.06, 3.86, 24.676], [2.685, 5.713, 20.332], [7.457, 5.611, 24.247], [0.776, 8.935, 13.829], [8.798, 9.146, 20.573], [1.062, 0.363, 24.67], [1.059, 7.364, 24.68], [6.309, 7.362, 24.673], [0.61, 3.451, 14.388], [4.888, 7.488, 21.107], [5.988, 1.39, 16.195], [4.871, 3.862, 23.145], [8.711, 9.108, 22.662], [7.724, 7.602, 19.951], [2.275, 0.037, 20.321], [0.737, 2.114, 22.857], [4.872, 7.36, 23.146], [9.566, 1.959, 18.809], [3.463, 1.899, 20.527], [4.92, 9.551, 14.469], [0.696, 5.325, 20.423], [9.493, 7.302, 14.303], [1.699, 5.975, 14.559], [4.749, 4.247, 16.964], [2.806, 8.097, 14.33], [1.479, 2.433, 19.973], [4.87, 8.901, 18.866], [7.31, 4.092, 16.823], [5.686, 9.535, 16.816], [2.611, 6.998, 12.022], [10.297, 0.404, 13.924], [6.538, 9.052, 12.829], [2.386, 7.592, 20.114], [0.101, 10.055, 16.272], [8.515, 9.53, 13.894], [9.931, 9.493, 18.758], [2.833, 3.076, 16.955], [6.464, 7.202, 17.407], [4.255, 1.319, 13.896], [5.684, 4.848, 14.925], [7.378, 6.428, 15.028]]}, "structure_after_r2SCAN": {"cell_angstrom": [10.5, 10.5, 30.0], "elements": "Si Si O O Si O O Si O Si Si Si O O O O Si Si O O O O Si O O O O O Si O Si O O O O O Si O Si O Si O O O O O O O O O Si O Si Si Si Si O Si O O O O O Si Si O O O O O O Si O Hf O Hf O O O O O O O O O Hf O Hf Hf O O O O O O Hf Hf O Hf Hf O O O O O O Hf Hf O Hf Hf Hf O O Hf O Hf O O Hf O Hf O O Hf Hf O Hf O O O O O O Hf O O O O Hf O Hf O O La O O La O O O Pr O Pr Pr O O O O Pr O La La O", "tags": "01100001000110100010110101011010010101101011100000010111000111101101010122212111112121121221121211112112222111212221222222221211222111221122111111111111111111111111", "positions_angstrom": [[4.136, 7.156, 6.52], [9.006, 9.755, 17.129], [7.793, 2.809, 11.473], [8.192, 3.64, 8.838], [0.783, 10.255, 6.172], [3.46, 0.611, 9.204], [5.888, 6.121, 8.738], [4.035, 6.524, 11.811], [10.328, 5.417, 8.116], [1.398, 2.364, 6.665], [1.23, 7.497, 6.091], [1.426, 10.706, 16.337], [8.845, 8.234, 16.622], [1.045, 3.868, 6.241], [2.785, 2.82, 10.384], [9.166, 0.664, 9.037], [3.33, 0.616, 7.596], [4.938, 7.411, 9.135], [4.706, 6.793, 13.224], [4.761, 0.127, 7.057], [5.705, 3.249, 13.197], [2.966, 3.86, 14.402], [5.347, 4.935, 7.716], [3.13, 0.69, 11.958], [4.253, 4.158, 8.625], [2.368, 9.42, 16.401], [7.31, 9.97, 7.272], [1.306, 6.213, 9.98], [8.961, 6.761, 11.051], [4.71, 5.647, 6.4], [8.657, 3.636, 10.377], [0.608, 2.029, 8.046], [0.932, 1.259, 5.536], [1.069, 0.769, 10.319], [3.703, 7.352, 8.078], [4.026, 5.056, 11.142], [5.804, 9.42, 7.341], [5.401, 2.861, 10.596], [1.613, 4.626, 13.921], [8.168, 1.87, 6.891], [10.47, 1.567, 9.45], [9.794, 10.191, 6.768], [7.692, 10.707, 16.979], [6.085, 0.865, 12.304], [10.325, 6.795, 12.02], [0.265, 6.257, 5.647], [1.03, 7.616, 7.72], [5.348, 8.243, 6.273], [2.071, 10.156, 7.19], [5.714, 8.797, 8.844], [7.937, 3.423, 7.264], [10.071, 2.84, 10.372], [8.584, 0.428, 7.515], [2.66, 1.178, 10.523], [4.107, 3.727, 10.186], [1.255, 6.153, 11.585], [6.418, 3.913, 7.088], [10.377, 4.962, 6.554], [2.784, 7.264, 5.663], [4.683, 7.533, 10.714], [1.464, 4.72, 12.273], [8.736, 2.673, 15.49], [0.092, 3.866, 16.943], [0.256, 6.779, 8.885], [6.269, 2.422, 11.92], [7.87, 7.53, 11.88], [2.973, 2.084, 6.967], [9.48, 7.431, 9.637], [0.846, 8.879, 5.32], [8.723, 5.173, 10.845], [8.918, 4.305, 6.309], [9.741, 3.972, 15.578], [2.955, 0.867, 24.527], [9.574, 7.864, 23.064], [5.441, 2.615, 22.763], [8.426, 6.288, 20.351], [5.438, 6.114, 22.771], [3.915, 4.231, 20.791], [6.459, 5.703, 19.587], [6.52, 2.968, 18.908], [1.79, 4.995, 18.554], [9.481, 0.93, 20.91], [0.189, 9.613, 22.771], [8.934, 5.868, 18.402], [0.187, 6.115, 22.777], [7.676, 6.424, 16.847], [3.945, 6.219, 19.007], [1.662, 2.615, 24.155], [5.392, 7.543, 19.281], [8.203, 4.363, 24.532], [8.164, 2.62, 22.568], [1.769, 1.11, 15.023], [1.465, 1.181, 17.614], [2.917, 2.622, 22.571], [4.156, 0.882, 20.975], [9.574, 4.365, 23.06], [7.855, 2.385, 20.357], [9.181, 5.478, 15.467], [7.261, 2.462, 17.019], [4.944, 4.409, 18.871], [5.439, 9.614, 22.768], [8.878, 4.245, 20.709], [3.733, 2.712, 18.684], [2.915, 9.613, 22.575], [2.952, 4.364, 24.53], [8.161, 6.114, 22.575], [1.66, 6.113, 24.16], [3.194, 9.549, 20.406], [7.017, 0.591, 20.288], [0.204, 1.12, 19.257], [1.66, 9.613, 24.159], [-0.12, 4.422, 18.965], [8.203, 0.867, 24.522], [8.202, 7.864, 24.534], [6.91, 9.613, 24.156], [9.416, 7.936, 21.019], [9.578, 0.865, 23.055], [5.762, 4.363, 24.581], [2.912, 6.114, 22.574], [6.911, 2.615, 24.152], [2.952, 7.864, 24.528], [4.327, 0.865, 23.057], [5.764, 0.866, 24.581], [0.512, 4.363, 24.587], [2.251, 6.197, 20.225], [6.909, 6.113, 24.158], [0.572, 9.182, 13.837], [8.314, 9.627, 20.482], [0.514, 0.866, 24.582], [0.512, 7.866, 24.591], [5.761, 7.865, 24.584], [0.312, 3.692, 14.34], [4.398, 7.962, 21.012], [5.62, 1.778, 16.125], [4.324, 4.364, 23.056], [8.164, 9.611, 22.573], [7.273, 8.087, 19.811], [1.768, 0.502, 20.253], [0.19, 2.616, 22.768], [4.324, 7.862, 23.058], [9.051, 2.396, 18.66], [2.932, 2.378, 20.467], [4.663, 9.703, 14.499], [0.265, 5.832, 20.31], [9.311, 7.567, 14.216], [1.509, 6.134, 14.5], [4.393, 4.65, 16.902], [2.557, 8.297, 14.374], [0.978, 2.88, 19.848], [4.429, 9.353, 18.786], [7.005, 4.469, 16.668], [5.381, 9.904, 16.778], [2.501, 7.108, 12.012], [9.964, 0.697, 13.942], [6.324, 9.071, 12.915], [1.93, 8.074, 19.974], [-0.249, 10.404, 16.211], [8.26, 9.709, 13.882], [9.511, 9.905, 18.684], [2.435, 3.429, 16.903], [6.085, 7.631, 17.322], [4.082, 1.487, 13.919], [5.442, 4.998, 14.856], [7.035, 6.82, 14.908]]}, "notes_on_the_results": {"known_limit": "Where our DFT code holds a lanthanide's 4f shell in the core, it uses pslibrary's PAW files with an added f projector. That projector was set by agreement with VASP, so a repeat in VASP isn't wholly independent. "}, "run_times": ["melt and quench of 2 cells with the learned potential PET-MAD, 64 runs (164 atoms): 2,612 to 6,873 s each on 4 vCPUs (AMD EPYC, Intel Xeon).", "r²SCAN relaxation in our DFT code, 126 runs (164 atoms): 172 to 1,145 s each on 16 vCPUs (AMD EPYC, Intel Xeon).", "HSE06 single point in our DFT code, 4 runs (164 atoms): 485 to 807 s each on 16 vCPUs (AMD EPYC, Intel Xeon)."]}